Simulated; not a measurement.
{"formula": "HfS2", "space_group": "R-3m", "property": "vacancy", "of": {"defect": "Hf vacancy", "charge": 0}, "method": {"name": "r²SCAN+rVV10 supercell, relaxed in a fixed cell", "program": "dft", "known_error": "In 25 pure metals the vacancy's energy was 0.3 eV from the measured one on average and up to 1.1 eV off, and five vacancies other than O's in compounds with a gap were 0.2 to 1.1 eV too low; no alloy or metallic compound was checked, and of magnetic compounds only two oxides, whose O vacancies were 0.3 and 0.9 eV too high."}, "notes": ["It is in a supercell of 72 atoms that repeats every 12.6 Å.", "In the compound the chemical potential of Hf is at most its element's, and wherever it is lower, the vacancy costs less by as much.", "Only the neutral defect was calculated, though in a crystal with a gap a charged one may cost less.", "The values leave out spin–orbit coupling.", "The remaining notes are on the crystal's structure and ground state.", "The gap in r²SCAN+rVV10 is typically 20 to 30% too narrow, by our tests."], "caution": "Some of these results are doubtful; see the notes after them.", "structure": {"cell": {"a": 3.632, "c": 35.655}, "sites": [["Hf", "6c", 0, 0, 0.0824], ["S", "6c", 0, 0, 0.2106], ["S", "6c", 0, 0, 0.3755]], "relaxed_in": "r²SCAN+rVV10", "starting_structure": "a calculated one from the Alexandria database"}, "values": {"formation_energy_with_its_atom_put_in_its_element_eV": 8.31, "element_as": "hcp Hf (space group P6_3/mmc)", "change_of_net_moment_muB": 0.0}, "ground_state": {"method": "r²SCAN+rVV10", "program": "dft", "energy_above_hull_meV_per_atom": 0, "magnetic_order": "none"}, "notes_on_the_results": {"notes": ["Those differ slightly, which adds to the error of any difference between the runs, and can by itself fail a check.", "With no atom moved, it would take 10.77 eV in a run without spin, and perhaps far less with spin.", "Relaxing moves the nearest atoms: 6 S by between 1.63 Å inwards and 0.10 Å outwards. The distances that shorten by 0.4 Å or more, to under 3.6 Å, are 2 S–S from 3.56 to 2.12 Å, 2 S–S from 3.63 to 3.18 Å and 1 S–S from 5.08 to 3.34 Å.", "The crystal's gap in r²SCAN+rVV10 is 1.29 eV, and the vacancy leaves no level deep in it, and no free electrons or holes.", "A learned potential (PET-OMat) gave DFT its first guess. It also pushed the atoms around this vacancy to look for other minima, and the lowest that it reached in that way led DFT to the form that counts. Such a search can miss a still lower one. Seven further starting structures for DFT had a new bond or two between the vacancy's anions, or one anion moved into the empty site. Those gave no clearly lower form. Also relaxed: the same site from a starting structure with an anion in the empty site, 0.13 eV higher (its largest move is S's 2.06 Å and its shortest new contact is S–S at 2.10 Å); the same site from a starting structure with bonded anions, 0.18 eV higher (its largest move is S's 0.76 Å and its shortest new contact is S–S at 2.13 Å); the same site from a starting structure with bonded anions, 0.66 eV higher (its largest move is S's 0.96 Å and its shortest new contact is S–S at 2.14 Å); the same site from a starting structure with bonded anions, 0.93 eV higher; the same site from a starting structure with bonded anions, 1.02 eV higher; the same site from the undistorted crystal, 1.74 eV higher."]}, "run_times": {"this_property": ["The learned potential PET-OMat, relaxations of a supercell with a vacancy (71 atoms, 1 defect position): 54 s on 16 vCPUs (AMD EPYC).", "r²SCAN+rVV10 relaxation in a fixed cell, 12 runs (8 k-points): from 64 s (72 atoms, 5 steps) to 2.9 min (71 atoms, 15 steps) on 16 vCPUs (AMD EPYC), summing to 22 min.", "r²SCAN+rVV10 single point, 21 runs (71 atoms): from 34 s (8 k-points) to 99 s (8 k-points, spin-polarised) on 16 vCPUs (AMD EPYC), summing to 25 min.", "r²SCAN+rVV10 single point, 2 runs (6 atoms): 10 s (96 k-points) and 19 s (144 k-points) on 4 vCPUs (AMD EPYC).", "r²SCAN+rVV10 single point, with its SCF unconverged, 2 runs (71 atoms, 8 k-points, spin-polarised): 28 to 29 min each on 16 vCPUs (AMD EPYC).", "r²SCAN+rVV10 single point, 2 runs (71 atoms, 8 k-points, spin-polarised): 47 to 52 min each on 32 vCPUs (AMD EPYC).", "Together these used 81 vCPU-hours.", "Its runs, timed or not, include those on the perfect crystal, but not any shared ones behind its element's energy."]}}